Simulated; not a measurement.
{"formula": "SmPdP", "space_group": "P6_3/mmc", "property": "surface energy and work function", "of": {"face": "(1 0 -1 0)", "termination": "half a plane of Sm, with PdP at 1.21 Å beneath it as cut"}, "method": {"name": "r²SCAN on a slab", "program": "our DFT code", "known_error": "In our r²SCAN tests, work functions were 0.2 eV too low on average and up to 0.7 (37 faces of 16 crystals), and five elements' mean surface energies within 21% of measurement; compounds' are untested."}, "notes": ["The surface stress is rough: in our test on one face of a metal, it went from 0.8 to 1.9 N/m with the mesh and the thickness.", "The cut leaves half of one plane on each side, and a face that ends in a whole plane can have very different values.", "The cut breaks 18.5 Sm–P (3.10 Å), 18.5 Sm–Pd (3.10 Å) and 6.2 Pd–P (2.42 Å) bonds per nm², for the two new faces together.", "The slab is bare and stoichiometric. A learned potential (PET-OMat) chose its cut and starting positions, from which r²SCAN relaxed it. A reconstruction may have been missed, and no other thickness was tried.", "The remaining notes are on the crystal's structure and ground state.", "Sm is calculated as trivalent, with its 4f electrons held in the core, so their moment and levels are left out. Its PAW file is pslibrary's, regenerated with an added f projector that was set by agreement with VASP."], "structure": {"cell": {"a": 4.184, "c": 7.748}, "sites": [["Sm", "2a", 0, 0, 0], ["Pd", "2c", "1/3", "2/3", 0.25], ["P", "2d", "1/3", "2/3", 0.75]], "relaxed_in": "r²SCAN", "starting_structure": "a calculated one from the Materials Project", "slab": {"atoms": 24, "thickness_A": 14.5, "surface_cell": {"a": 4.18, "b": 7.75, "gamma": 90.0}}}, "values": {"surface_energy_J_per_m2": 1.67, "work_function_eV": 2.3, "tensile_surface_stress_averaged_over_directions_N_per_m": -0.5, "outer_atoms_move_out_from_slab_middle_A": {"Sm": -0.41}}, "ground_state": {"method": "r²SCAN", "program": "our DFT code", "energy_above_hull_meV_per_atom": 0, "magnetic_order_without_4f_moments": "none"}, "notes_on_the_results": {"notes": ["Another cut of this face gives 1.55 J/m²."]}, "run_times": {"this_property": ["The learned potential PET-OMat, first guess at the structure, which DFT may not use (6 atoms): 9 s on 4 vCPUs (Intel Xeon).", "The learned potential PET-OMat, screening and relaxations of candidate slabs, 3 runs (at most 112 atoms): from 25 s (1 face) to 2.4 min (13 faces) on 16 vCPUs (Intel Xeon), summing to 3.2 min.", "Our DFT code, r²SCAN relaxation in a fixed cell, 4 runs (cell with vacuum): from 23 s (24 atoms, 45 k-points, 5 steps) to 2.2 min (30 atoms, 36 k-points, 6 steps) on 16 vCPUs, summing to 3.6 min.", "Our DFT code, r²SCAN single point, 5 runs: from 18 s (12 atoms, 936 k-points) to 56 s (24 atoms, 104 k-points, cell with vacuum) on 16 vCPUs (AMD EPYC), summing to 2.9 min.", "Our DFT code, r²SCAN single point, 2 runs (6 atoms): 42 s (1,638 k-points) and 2.0 min (1,950 k-points) on 4 vCPUs (Intel Xeon).", "Together these used 2.8 vCPU-hours.", "These runs were for 4 cuts of its faces together."]}}